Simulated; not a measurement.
{"film": "amorphous InGaZnO₄ (cooled at 3 K/ps)", "defect": "one N in place of an O", "series": "N atoms in place of O in amorphous InGaZnO₄ (cooled at 3 K/ps), from site to site", "method": "Plane-wave PAW DFT in our DFT code, at the one k-point (¼, ¼, ¼) and at the film's own fixed lattice. r²SCAN found the structures, with the middle of a smooth cutoff at 330 eV in the searches and then at 540 eV. HSE06, DD-PBE0 and HISS are single points at those structures, at 510 eV. DD-PBE0 has 1/ε∞ = 0.275 of exact exchange, by the film's calculated ε∞, and HISS is a double range-separated hybrid. An even number of electrons was relaxed without spin, and then tested for a lower magnetic state in r²SCAN, but not in the hybrids. \"HSE06, relaxed\" is no single point, but has each structure converged again in HSE06. At each charge DFT relaxed starting structures about the site. Where a first round of those gave a form of the wanted sort, with an even number of electrons, a learned potential proposed more. The lowest form of that sort was taken, which needn't be the lowest in the cell. Where hops were searched, it then settled, step by step, into any lower minimum that it reaches with its charge kept, either over less than 0.2 eV or, if that minimum is no hop away, by a way no higher than its lowest hop. The film wasn't annealed about it. At −1 it's the ion N³⁻ at the chosen O's site, or within 2.5 Å of it. At 0 that N has one hole, and at +1 it's bonded to a neighbouring O, wherever the two then lie. A lone N with two holes, or one that is bonded to several O, wasn't searched. A single hole counts as trapped if two atoms have at least 0.45 of its spin in r²SCAN, by Hirshfeld's moments. r²SCAN tends to spread a hole, and to distort the film too little about it. It may find none where a hybrid would, and the hybrids' single points may bind one too weakly. That, or a missed form, would make the correlation energy U too low. A formation energy has the Fermi level at the same method's conduction edge, counts N from ½N₂ and O from ½O₂ at rest, and has Kumagai and Oba's correction for a charge's images. A level (q/q′) is the Fermi level at which those charges' lowest forms tie. Unless they say otherwise, levels are counted from the same method's conduction edge in the perfect cell, with its atoms at rest, so a positive one is in the band. The valence edge is that cell's highest filled level, and a level under it means that the holes would rather be in the band. Two charges' forms may lie at different places, and what is calculated from both then includes the energy of that move. The edges are from a 2×2×2 mesh through Γ. Electrons that spread over more than a quarter of the atoms are the band's, and give no value. Atoms' charges and spins, lengths and harmonic wavenumbers are r²SCAN's, the last with all but the defect's own atoms held. A free energy adds the ideal gases, those atoms' modes and an O₂'s spin states, less the chosen O's three modes for each O of the film that those atoms include or replace, and no other change in the film's vibrations or edges. To see whether the glass itself had relaxed, each of r²SCAN's forms was undone and relaxed, which can miss a gain. A form one hop away wasn't, and may include one. It's the end of a hop that was recorded, and others may end lower. In, Ga and Zn count as bonded to O, F or N within 2.65, 2.35 and 2.5 Å, and to Cl within 0.35 more. Two anions are bonded within 2.1 Å, or 2.3 with Cl. A metal's count of O leaves out an added O₂. Its bond to O is broken or made if it passes that length by 0.15 Å on both sides. Coordinates are in Å from the middle of the defect's anions, or from the O that has most of a lone hole, as are a form's distances to the chosen site and to other forms. The film's change leaves out any atom that is added or taken out, with its bonds.", "film's_making": "The film is modelled by 8 cubic, periodic and stoichiometric cells of 168 atoms, with no surface and no hydrogen of their own. A learned potential cooled each from a melt, at 3 K/ps from 1,900 to 700 K, at no pressure. r²SCAN relaxed the cells to zero pressure, though a cube keeps a shear stress of about 1 GPa, and aged them: it put a vacancy (neutral, and +2) or a proton at each O, or a hydride beside each metal atom, relaxed, undid that and relaxed again, and kept any form that was over 0.04 eV lower with no O–O or metal–metal bond. A wider search can still find lower ones. A sputtered or ALD film isn't made so, and its structure may differ.", "known_errors": "At 30 sites of ten such defects in three compositions, r²SCAN's search was repeated with up to twice the starts and other random shakes. Of their 55 forms, 51 kept their energy within 0.05 eV. The other four differed by 0.3 to 0.5 eV (20 to 35% of r²SCAN's mean gap), two each way, so a search can miss a lower form. In cells four times as large, relaxed again in r²SCAN at the lower cutoff and with no new search, 55 formation energies moved by 0.13 eV, and 39 levels by 0.12 (root mean squares; both about 9% of that gap). Those of charged added O, of two holes and of two trapped electrons moved by up to 0.5. At the same structures, 16 r²SCAN levels differed in VASP by 0.04 eV, and 47 formation energies by 0.08 (root mean squares; 3 and 6% of that gap). From each method's conduction edge, 27 two-electron levels of added O, and of N, F or Cl in an O's place, lay on average 0.60 eV higher in r²SCAN than in the RPA with G₀W₀'s edge, and 0.42 higher in HSE06 (20 and 14% of G₀W₀'s gap). DD-PBE0's and HISS's differed from the RPA's by 2 and 4% of it (root mean squares).", "lab_check": "No energy or level of this defect in an amorphous film was compared with a measurement, so those and their trends with composition are unchecked. In crystals, the enthalpies of making Zn₃N₂, GaN and InN from their metals' oxides and N₂, with O₂ given off, were compared with measured ones, at 298 K and with r²SCAN's harmonic modes. HSE06's were 8% too low (0.39 eV for each N; a root mean square), which misses our bar of 0.2 eV, DD-PBE0's 8%, r²SCAN's 6% and HISS's 3%. HSE06's changes between metals were off by 22% of the measured changes, within our bar of 50%. In crystalline ZnO, the (0/−1) level's depth under the conduction edge was compared with a measured optical threshold. HSE06's was 45% too shallow (0.95 eV), which misses our bar of 0.3 eV, r²SCAN's 72%, DD-PBE0's 30% and HISS's 27%, though a threshold can overstate a level's depth. There HSE06 puts most of the neutral form's hole on N, as is observed. The level's change between oxides is unchecked. HSE06's gap of amorphous InGaZnO₄ is 21% under measured ones, and DD-PBE0's and HISS's are 8 to 9% over.", "cell": {"atoms": "In24 Ga24 Zn24 O96", "side_Å": 12.9, "film's_density_g/cm³": 5.88}, "site": "cell 7, site 114 (In3Zn), an O that was chosen at random, apart from its cell's others", "that_O_in_the_perfect_film": {"its_metals_(and_how_many_O_each_has)": "Zn at 1.98 Å (4 O), In at 2.15 Å (7 O), In at 2.17 Å (6 O), In at 2.19 Å (5 O)", "Bader_charge_e": -1.29, "electron's_potential_energy_over_the_mean_at_O_eV": 0.35, "atoms_within_3.5_Å_of_it_xyz": "O 0.00 0.00 0.00; Zn -0.62 -1.87 0.20; In 1.83 -0.41 -1.05; In -0.60 0.74 1.95; In -0.85 1.60 -1.23; O -1.88 1.76 0.64; O 0.72 0.74 -2.47; O 1.33 -2.32 0.23; O -1.40 -1.38 2.06; O 2.51 1.63 -0.26; O 1.30 -0.29 2.74; O 0.91 2.25 1.87; Ga 2.39 1.08 1.60; O -3.10 -0.69 -0.46; O 3.18 -0.58 1.00; Ga 2.08 -1.90 1.91"}, "cell's_gap_eV": {"r²SCAN": 1.55, "HSE06": 2.64, "DD-PBE0": 3.58, "HISS": 3.56, "HSE06, relaxed": 2.7}, "calculated_static_permittivity_in_the_correction": 12.8, "charges": [{"charge": "+1", "starting_structures": "33", "it_is": "N bonded to an O", "bonds": ["O–N at 1.562 Å"], "its_anions": [{"atom": "O", "its_metals_(and_how_many_O_each_has)": "Ga at 2.01 Å (5 O), In at 2.29 Å (5 O), Zn at 2.46 Å (5 O)", "Bader_charge_e": -0.9}, {"atom": "N", "its_metals_(and_how_many_O_each_has)": "In at 2.10 Å (4 O), In at 2.28 Å (4 O), In at 2.32 Å (5 O)", "Bader_charge_e": -0.9}], "from_the_chosen_site_Å": 1.91, "film's_change": {"furthest_move": "Zn by 0.79 Å", "move_over_0.5_Å": "1 Zn and 1 O", "bonds_broken": "1 In–O", "bonds_made": "2 Zn–O"}, "atoms_within_3.5_Å_xyz": "O 0.63 0.47 -0.03; N -0.63 -0.47 0.03; Ga 0.93 -0.20 1.84; In 0.10 -1.93 -1.29; O -0.47 1.04 2.34; In -2.25 0.44 -1.28; O 1.88 -1.70 1.06; In -1.93 -0.47 1.94; In 2.70 -0.10 -0.82; Zn 0.40 2.20 -1.76; O -1.06 -0.81 -2.66; O -1.46 2.39 -1.35; O -0.06 -1.59 2.82; O 2.19 -1.79 -1.85; O -3.31 0.36 0.62", "its_own_atoms'_wavenumbers_cm⁻¹": [714, 628, 436, 372, 368, 234], "highest_filled_Kohn–Sham_level,_where_it's_over_the_valence_edge_and_lies_at_the_defect,_from_the_conduction_edge_eV": {"r²SCAN": -1.32, "HSE06": -2.28, "DD-PBE0": -3.2, "HISS": -3.12, "HSE06, relaxed": -2.25}, "formation_energy_eV": {"r²SCAN": 5.99, "HSE06": 6.16, "DD-PBE0": 6.62, "HISS": 6.93, "HSE06, relaxed": 6.18}, "of_which_the_images'_correction_in_r²SCAN_eV": 0.11, "to_add_for_a_free_energy_eV": {"against": "1 bar of N₂ and 0.2 bar of O₂", "100 °C": -0.09}}, {"charge": "0", "starting_structures": "7, of which 1 shared their charge with a band, or had no bond to hold it", "its_anions": [{"atom": "N", "its_metals_(and_how_many_O_each_has)": "Zn at 2.02 Å (3 O), In at 2.20 Å (5 O), In at 2.20 Å (5 O), In at 2.20 Å (4 O)", "Bader_charge_e": -1.17, "spin": 0.7}], "atoms_with_at_least_0.1_of_the_hole's_spin": [{"atom": "N", "its_metals_(and_how_many_O_each_has)": "Zn at 2.02 Å (3 O), In at 2.20 Å (5 O), In at 2.20 Å (5 O), In at 2.20 Å (4 O)", "Bader_charge_e": -1.17, "spin": 0.7, "is_the_defect's_own_atom": true}], "from_the_chosen_site_Å": 0.09, "film's_change": {"furthest_move": "In by 0.13 Å"}, "atoms_within_3.5_Å_xyz": "N 0.00 0.00 0.00; Zn -0.48 -1.94 0.32; In -0.57 0.75 1.99; In 1.84 -0.42 -1.13; In -0.79 1.67 -1.19; O -1.85 1.82 0.70; O 0.80 0.82 -2.52; O 1.48 -2.33 0.25; O -1.33 -1.42 2.13; O 2.52 1.55 -0.22; O -2.97 -0.66 -0.42; O 1.38 -0.30 2.77; O 0.99 2.24 1.94; Ga 2.46 1.05 1.66; O -1.48 -3.05 -0.85", "formation_energy_eV": {"r²SCAN": 5.13, "HSE06": 5.21, "DD-PBE0": 5.22, "HISS": 5.33, "HSE06, relaxed": 5.18}}, {"charge": "−1", "starting_structures": "23", "it_is": "a nitride ion", "its_anions": [{"atom": "N", "its_metals_(and_how_many_O_each_has)": "Zn at 1.92 Å (3 O), In at 2.11 Å (6 O), In at 2.12 Å (4 O), In at 2.15 Å (5 O)", "Bader_charge_e": -1.52}], "from_the_chosen_site_Å": 0.05, "film's_change": {"furthest_move": "Zn by 0.39 Å", "bonds_broken": "1 Zn–O", "bonds_made": "1 Zn–O"}, "atoms_within_3.5_Å_xyz": "N 0.00 0.00 0.00; Zn -0.61 -1.81 0.14; In 1.83 -0.39 -0.98; In -0.87 1.56 -1.13; In -0.59 0.70 1.94; O -1.98 1.75 0.75; O 1.33 -2.40 0.32; O 0.94 0.95 -2.47; O -1.42 -1.42 2.17; O 2.59 1.65 -0.17; Ga 2.38 1.05 1.66; O 0.94 2.24 1.97; O 1.35 -0.32 2.83; O -3.22 -0.73 -0.40; O 3.20 -0.61 1.07; Ga 2.09 -1.92 1.97", "its_own_atoms'_wavenumbers_cm⁻¹": [665, 640, 434], "highest_filled_Kohn–Sham_level,_where_it's_over_the_valence_edge_and_lies_at_the_defect,_from_the_conduction_edge_eV": {"r²SCAN": -0.83, "HSE06": -1.7, "DD-PBE0": -2.59, "HISS": -2.43, "HSE06, relaxed": -1.79}, "formation_energy_eV": {"r²SCAN": 4.52, "HSE06": 4.22, "DD-PBE0": 3.84, "HISS": 4.02, "HSE06, relaxed": 4.18}, "of_which_the_images'_correction_in_r²SCAN_eV": 0.12, "to_add_for_a_free_energy_eV": {"against": "1 bar of N₂ and 0.2 bar of O₂", "100 °C": -0.05}}], "between_the_charges'_forms_in_r²SCAN_Å": {"+1 and 0": 2.0, "+1 and −1": 1.9, "0 and −1": 0.1}, "levels_from_the_conduction_edge_eV": {"(+1/−1)": {"r²SCAN": -0.74, "HSE06": -0.97, "DD-PBE0": -1.39, "HISS": -1.46, "HSE06, relaxed": -1.0}, "(+1/0)": {"r²SCAN": -0.85, "HSE06": -0.95, "DD-PBE0": -1.4, "HISS": -1.6, "HSE06, relaxed": -1.0}, "(0/−1)": {"r²SCAN": -0.62, "HSE06": -0.98, "DD-PBE0": -1.38, "HISS": -1.31, "HSE06, relaxed": -1.0}}, "those_levels_over_the_valence_edge_eV": {"(+1/−1)": {"r²SCAN": 0.82, "HSE06": 1.67, "DD-PBE0": 2.19, "HISS": 2.1, "HSE06, relaxed": 1.7}, "(+1/0)": {"r²SCAN": 0.7, "HSE06": 1.69, "DD-PBE0": 2.18, "HISS": 1.96, "HSE06, relaxed": 1.7}, "(0/−1)": {"r²SCAN": 0.93, "HSE06": 1.66, "DD-PBE0": 2.2, "HISS": 2.25, "HSE06, relaxed": 1.7}}, "correlation_energy_U,_the_second_electron's_level_less_the_first's_eV": {"r²SCAN": 0.23, "HSE06": -0.03, "DD-PBE0": 0.02, "HISS": 0.29, "HSE06, relaxed": 0.0}, "stablest_of_these_charges_at_the_conduction_edge,_before_any_hop": {"r²SCAN": "−1", "HSE06": "−1", "DD-PBE0": "−1", "HISS": "−1", "HSE06, relaxed": "−1"}, "those_methods_agree_on_it": true, "formation_energy_of_this_site's_bare_vacancy,_before_any_settling_elsewhere,_by_charge_eV": {"+2": {"r²SCAN": 3.08, "HSE06": 3.32, "DD-PBE0": 4.18, "HISS": 4.46, "HSE06, relaxed": 3.39}, "0": {"r²SCAN": 4.15, "HSE06": 3.91, "DD-PBE0": 4.0, "HISS": 4.39, "HSE06, relaxed": 3.89}}, "energy_of_filling_it_from_½N₂,_with_electrons_at_the_conduction_edge_eV": {"from charge 0 to −1": {"r²SCAN": 0.36, "HSE06": 0.31, "DD-PBE0": -0.15, "HISS": -0.37, "HSE06, relaxed": 0.29}, "from charge +2 to −1": {"r²SCAN": 1.44, "HSE06": 0.9, "DD-PBE0": -0.34, "HISS": -0.44, "HSE06, relaxed": 0.8}}, "note_on_the_runs": "A run of rough relaxations has up to four, with the time of all and the steps of the longest.", "run_times": ["rough r²SCAN relaxations of a search, in our DFT code, 26 runs (168 atoms): 106 to 1,722 s each on 4 vCPUs (AMD EPYC, Intel Xeon).", "relaxations with a learned potential, and not DFT, 2 runs (168 atoms): 7 to 8 s each on one shared H100.", "r²SCAN relaxation and single point, in our DFT code, 4 runs (168 atoms): 164 to 884 s each on 8 vCPUs (AMD EPYC, Intel Xeon).", "single points in HSE06, DD-PBE0, HISS, with the search for lower states, in our DFT code, 3 runs (168 atoms): 50 to 121 s each on one H100.", "HSE06 relaxation and single point, in our DFT code, 3 runs (168 atoms): 28 to 53 s each on one H100.", "r²SCAN force constants by finite differences, in our DFT code, 3 runs (168 atoms): 211 to 1,031 s each on 8 vCPUs (AMD EPYC, Intel Xeon).", "the molecule N₂ in each method, with its modes, in our DFT code (2 atoms): 189 s on 8 vCPUs (AMD EPYC).", "the molecule O₂ in each method, in our DFT code (2 atoms): 256 s on 8 vCPUs (AMD EPYC).", "rough r²SCAN relaxations of a search, in our DFT code (168 atoms): 84 s on 8 vCPUs (AMD EPYC).", "single points in HSE06, DD-PBE0, HISS, with the search for lower states, in our DFT code (168 atoms): 48 s on one H200.", "HSE06 relaxation and single point, in our DFT code (168 atoms): 33 s on one H200.", "single points in r²SCAN, HSE06, DD-PBE0, HISS, with the search for lower states, in our DFT code (168 atoms): 124 s on one H200.", "single points in HSE06, with the search for lower states, in our DFT code (168 atoms): 36 s on one H200."]}